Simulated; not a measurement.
{"formula": "KCdPuBr6", "space_group": "P-31c", "property": "relaxed structure and formation energy", "method": {"name": "r²SCAN+rVV10", "program": "dft", "known_error": "On compounds of Pa to Cm in our tests, with or without rVV10, it missed over 50 measured formation enthalpies by 0.07 to 0.08 eV per atom and 147 volumes by 2.2% on average."}, "notes": ["A learned potential took the relaxation's first steps, and DFT finished it. No distortion of lower symmetry was looked for, except any that an order of spins or orbitals brings, so the crystal may be unstable against one.", "The values with spin–orbit coupling rest on a further run, with no atom moved and the spins started along c. All the others leave it out. With Pa to Cm we haven't tested the coupling's effect on the formation energy against measurement, and it can differ much between functionals and between programs.", "The hull is built from a list of measured and predicted phases of these elements, in the same method. Most of those were relaxed by a learned potential and then loosely by DFT, which in a few left the potential's cell as it was.", "In our tests the cohesive energies of Th to Cm missed by up to 1 eV per atom.", "The density takes Pu's mass number as 244.", "The formation energy is relative to bcc K, hcp Cd, distorted δ-Pu (not its usual form, antiferromagnetic in r²SCAN+rVV10, unlike the real metal) and solid Br₂.", "Our list of phases has no other structure of this formula, so none was compared.", "A partly filled 5f shell has several states in r²SCAN, and a calculation can end in one that is up to 0.1 eV per atom above the lowest, with another gap and another ranking of the magnetic orders.", "The moments on plutonium are the spins alone, without the orbital moment, which opposes the spin and is usually as large or larger. The real moments on plutonium, and their order, may be quite different, or they may vanish. With five 5f electrons plutonium's real moment is about 1 μB at most, and with six it is zero, so a larger spin here doesn't mean a larger real moment.", "Plutonium has no stable isotope, so this crystal is radioactive.", "With spin–orbit coupling a gap in r²SCAN+rVV10 is usually too narrow, so it needn't be nearer the real one than the gap without.", "r²SCAN+rVV10 can choose the wrong magnetic order, or give one to a crystal that really has none."], "caution": "Some of these results are doubtful; see the notes after them.", "structure": {"cell": {"a": 7.291, "c": 13.714}, "sites": [["K", "2b", 0, 0, 0], ["Cd", "2c", "1/3", "2/3", 0.25], ["Pu", "2d", "2/3", "1/3", 0.25], ["Br", "12i", 0.0105, 0.3716, 0.1318]], "relaxed_in": "r²SCAN+rVV10", "before_relaxation": {"source": "a calculated one from the Alexandria database", "space_group": "P-31c", "cell": {"a": 7.419, "c": 14.396}, "sites": [["K", "2b", 0, 0, 0], ["Cd", "2c", "1/3", "2/3", 0.25], ["Pu", "2d", "2/3", "1/3", 0.25], ["Br", "12i", 0.0069, 0.372, 0.1374]]}}, "values": {"formation_energy_eV_per_atom": -1.625, "energy_above_hull_meV_per_atom": 49, "cohesive_energy_eV_per_atom": 3.27, "band_gap_eV": 1.09, "gap_is_direct": true, "least_direct_gap_eV": 1.09, "density_g_per_cm3": 4.6, "volume_Å3_per_atom": 35.07, "magnetic_order": "ferromagnetic", "kind_of_order_is_decided_in_this_method": false, "net_moment_μB_per_formula_unit": 5.0, "formation_energy_with_spin_orbit_eV_per_atom": -1.61, "band_gap_with_spin_orbit_eV": 0.94, "dimensions_of_bonding": 3, "is_polar": false, "nearest_neighbours_Å": {"Cd–Br": 2.78, "Pu–Br": 2.88, "K–Br": 3.23}, "neighbours": {"K": "6 Br at 3.23 Å [KBr₆ octahedron]", "Cd": "6 Br at 2.78 Å [CdBr₆ octahedron, angles 86 to 96°]", "Pu": "6 Br at 2.88 Å [PuBr₆ octahedron, angles 82 to 96°]", "Br": "1 Cd at 2.78 Å, 1 Pu at 2.88 Å and 1 K at 3.23 Å"}, "lowest_mixture_of_other_formulas": [{"formula": "K2PuBr5", "space_group": "Pnma", "share_of_atoms": 0.444, "formation_energy_eV_per_atom": -2.012, "structure_is_by_analogy": true}, {"formula": "CdBr2", "space_group": "P6_3mc", "share_of_atoms": 0.333, "formation_energy_eV_per_atom": -1.048, "structure_is_from": "the Materials Project"}, {"formula": "PuBr3", "space_group": "C2/m", "share_of_atoms": 0.222, "formation_energy_eV_per_atom": -1.936, "structure_is_from": "the Materials Project"}], "energy_above_that_mixture_meV_per_atom": 49}, "notes_on_the_results": {"notes": ["Through its 6 Br, Cd shares edges with 3 Pu. Through its 6 Br, Pu shares edges with 3 Cd. That count leaves out K.", "The magnetic order is undecided, since the lowest states are too close to rank with confidence. The spins lie 7.3 Å or more apart and hardly couple, so they would be paramagnetic at all but the lowest temperatures.", "A distortion to a lower symmetry strains the crystal by up to 0.3% and shifts atoms by up to 0.02 Å, which is averaged out in the structure that is given.", "The band gap is direct, at M. Both edges of the gap belong to the majority spin. The valence bands are as high at L, to within 0.01 eV. r²SCAN puts the filled 5f levels of plutonium too high and the empty ones too low, so the real gap may be much wider than r²SCAN's, as it was by 1.5 to 2 eV in our tests of three dioxides."]}, "run_times": {"relaxation_and_ground_state": ["The learned potential PET-OMat, first guess at the structure, which DFT may not use (18 atoms): 7 s on 4 vCPUs (AMD EPYC).", "r²SCAN+rVV10 single point (18 atoms, 18 k-points, spin-polarised): 63 s on 4 vCPUs (AMD EPYC).", "r²SCAN+rVV10 single point, 21 runs (spin-polarised): from 16 s (18 atoms, 48 k-points, light settings) to 24 min (36 atoms, 32 k-points) on 16 vCPUs, summing to 44 min.", "r²SCAN+rVV10 relaxation, 5 runs (spin-polarised): from 81 s (18 atoms, 196 k-points, 2 steps) to 16 min (36 atoms, 45 k-points, 2 steps) on 16 vCPUs, summing to 34 min.", "r²SCAN+rVV10 single point with band energies, 3 runs (18 atoms, spin-polarised): from 73 s (12 k-points, bands at 13 k-points) to 5.8 min (60 k-points, bands at 45 k-points) on 16 vCPUs (Intel Xeon), summing to 11 min.", "r²SCAN+rVV10+SOC single point with band energies, 2 runs (18 atoms, 12 k-points): 8.8 min (bands at 13 k-points) and 54 min (with a search for the band edges over many further k-points) on 16 vCPUs (Intel Xeon).", "Together these used 41 vCPU-hours."]}}